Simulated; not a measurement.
{"formula": "LaHf2F11", "space_group": "Ibam", "property": "lattice thermal conductivity", "of": {"temperature_K": 300}, "method": {"name": "the phonons' Boltzmann equation with three-phonon, four-phonon and isotope scattering, and wave-like tunnelling between branches, on forces from r²SCAN", "program": "The DFT code, phono3py 4.13 and FourPhonon 1.3, with our own scripts for the force constants", "known_error": "In our test of r²SCAN near 300 K on 7 crystals with such strongly damped phonons, it was typically a factor of 1.4 from the measured value, and mostly too low."}, "notes": ["The crystal is taken as perfectly ordered, and any mixing of its elements on one kind of site, as in a solid solution, would usually lower the conductivity, and greatly if their masses differ widely.", "The conductivity is a mean over directions, for the perfect lattice as it is at 0 K, whether or not that survives to this temperature.", "The force constants were fitted to the forces in 50 randomly displaced supercells, with Born charges found by perturbation theory with r²SCAN.", "The strongest bonds set the cubic forces' share, which says little of a loosely held atom.", "The carriers' medians are weighted by the heat that each mode carries, and that of the free path needn't be the product of the other two. These medians follow whichever modes still carry the heat, so more scattering can raise them.", "Branches are counted from the lowest at each wavevector.", "The phonons' mesh has 250 wavevectors, and a listed mode's share of the heat is that of all its equivalent wavevectors together. The modes nearest Γ also stand for the longer waves that the mesh misses, so their shares, and those of the lowest frequencies, depend on the mesh. The four-phonon rates are sampled at random, so the lifetime and share of a mode that is scattered mostly that way can be far off.", "Tunnelling between branches is in the conductivity, and is left out of the shares of the heat and of the medians.", "An element's sites are numbered in the order in which the structure lists them.", "Wavevectors q are in the reciprocal axes of the conventional cell.", "The values leave out spin–orbit coupling.", "The remaining notes are on the crystal's structure and ground state.", "The gap of a halide in r²SCAN is typically 25 to 35% too narrow, by our tests."], "caution": "Some of these results are doubtful; see the notes after them.", "structure": {"cell": {"a": 7.76, "b": 10.089, "c": 11.146}, "sites": [["La", "4a", 0, 0, 0.25], ["Hf", "8j", 0.1314, 0.3196, 0], ["F", "4d", 0.5, 0, 0], ["F", "8j", 0.1314, 0.7196, 0], ["F", "16k", 0.1022, 0.1879, 0.1351], ["F", "16k", 0.238, 0.0768, 0.3732]], "relaxed_in": "r²SCAN", "starting_structure": "a calculated one from the Materials Project"}, "values": {"conductivity_W_per_m_K": 1.1, "conductivity_by_axis_W_per_m_K": {"a": 1.3, "b": 1.2, "c": 0.76}, "isotopically_pure_conductivity_W_per_m_K": 1.1, "conductivity_in_100_nm_grains_W_per_m_K": 1.0, "conductivity_by_axis_within_one_100_nm_grain_W_per_m_K": {"a": 1.3, "b": 1.1, "c": 0.67}, "frequency_below_which_heat_is_carried_in_100_nm_grains_cm-1": {"50%": 65, "90%": 264}, "percent_of_heat_by_the_lowest_three_branches_in_100_nm_grains": 35, "lattice_thermal_diffusivity_mm2_per_s": 0.48, "isochoric_heat_capacity_MJ_per_m3_K": 2.27, "heat_carriers": {"median_free_path_nm": 1.8, "median_speed_km_per_s": 2.0, "median_lifetime_ps": 1.1, "percent_of_heat_capacity_that_carries_half_the_heat": 1.7}, "frequency_below_which_heat_is_carried_cm-1": {"50%": 56, "90%": 247}, "percent_of_heat_by_frequency_cm-1": {"0 to 50": 44, "50 to 100": 21, "100 to 150": 12, "150 to 200": 8, "200 to 250": 5, "250 to 300": 5, "300 to 350": 3, "over 350": 3}, "percent_of_heat_by_branch": {"1": 11, "2": 26, "3": 5, "4": 6, "5": 7, "6": 5, "7 to 84": 41}, "modes_that_carry_the_most_heat": [{"branch": 2, "at": "q = (0, 0, 1/5)", "equivalent_wavevectors": 2, "frequency_cm-1": 18, "speed_km_per_s": 3.0, "lifetime_ps": 32, "percent_of_heat": 5.4}, {"branch": 2, "at": "q = (0, 1/5, 0)", "equivalent_wavevectors": 2, "frequency_cm-1": 22, "speed_km_per_s": 3.3, "lifetime_ps": 20, "percent_of_heat": 4.7}, {"branch": 2, "at": "q = (0, 1/5, 1/5)", "equivalent_wavevectors": 4, "frequency_cm-1": 28, "speed_km_per_s": 2.9, "lifetime_ps": 14, "percent_of_heat": 4.2}, {"branch": 2, "at": "q = (1/5, 0, 0)", "equivalent_wavevectors": 2, "frequency_cm-1": 29, "speed_km_per_s": 3.3, "lifetime_ps": 11, "percent_of_heat": 3.8}, {"branch": 1, "at": "q = (0, 1/5, 1/5)", "equivalent_wavevectors": 4, "frequency_cm-1": 20, "speed_km_per_s": 2.2, "lifetime_ps": 17, "percent_of_heat": 3.1}, {"branch": 5, "at": "q = (1/5, 0, 0)", "equivalent_wavevectors": 2, "frequency_cm-1": 50, "speed_km_per_s": 5.3, "lifetime_ps": 2.9, "percent_of_heat": 2.5}, {"branch": 1, "at": "q = (0, 0, 1/5)", "equivalent_wavevectors": 2, "frequency_cm-1": 16, "speed_km_per_s": 2.7, "lifetime_ps": 14, "percent_of_heat": 1.9}, {"branch": 4, "at": "q = (0, 1/5, 0)", "equivalent_wavevectors": 2, "frequency_cm-1": 35, "speed_km_per_s": 5.2, "lifetime_ps": 3.1, "percent_of_heat": 1.8}], "heat_capacity_weighted_anharmonic_linewidth_percent_of_frequency": 7.1, "that_linewidth_without_four_phonon_scattering_percent": 4.7, "cubic_forces_at_classical_thermal_displacements_percent_of_harmonic": 17, "four_phonon_percent_of_heat_carrying_phonons_scattering": 24, "tunnelling_percent_of_conductivity": 46}, "ground_state": {"method": "r²SCAN", "program": "dft", "energy_above_hull_meV_per_atom": 8, "magnetic_order": "none"}, "notes_on_the_results": {"notes": ["The conductivity would be 26% higher without four-phonon scattering, and unchanged in the relaxation-time approximation.", "Our own correction for the longest sound waves, which phono3py's mesh samples poorly, gives 7% of the conductivity.", "The grains' walls are taken to scatter every phonon. The conductivity in grains includes 0.50 W/(m K) of tunnelling, which was calculated again with the walls' scattering added to the modes' widths. The values by axis within one grain include tunnelling.", "Tunnelling isn't calculated again for the mean values without four-phonon scattering and with one isotope of each element, but is held at 0.50 W/(m K).", "By the fitted force constants, the lowest optical mode at Γ is 32 cm⁻¹, with 92% of its kinetic energy on F (62% on F3 and 18% on F4); and the lowest mode of the waves that double the cell, at q = (1/2, 0, 1/2), is 36 cm⁻¹, with 75% of its kinetic energy on F (42% on F3 and 27% on F4) and 18% on Hf. Under 40 cm⁻¹ the fit can be off by tens of cm⁻¹, and can hide a weak instability. A mode can be low because its atoms are heavy, so these shares needn't show which atom is held most loosely.", "At 300 K its phonons are strongly damped. Heat then also shifts their frequencies, which is left out, and can change the value by a third or more.", "A separate calculation of its harmonic spectrum, by frozen waves, found no imaginary mode at its own wavevectors."]}, "run_times": {"this_property": ["Drawing of randomly displaced supercells: 2 s on 4 vCPUs (AMD EPYC).", "r²SCAN single point, 54 runs: from 11 s (140 atoms, 1 k-point) to 45 s (112 atoms, 2×2×2 k-mesh) on 16 vCPUs, summing to 20 min.", "r²SCAN DFPT permittivity and Born charges with their ground state (28 atoms, 3×3×3 k-mesh, further k-points of its own for the field's response): 28 s on 16 vCPUs (AMD EPYC).", "phono3py and FourPhonon, phonon Boltzmann transport with three-phonon scattering and randomly sampled four-phonon processes, after a fit of force constants to given forces (28 atoms, 250 three-phonon q-points): 5.8 min on 16 vCPUs (AMD EPYC).", "Together these used 6.9 vCPU-hours."]}}